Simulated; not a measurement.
{"formula": "TlAg2TaS4", "space_group": "Ama2", "property": "Bader charges", "method": {"name": "r²SCAN+rVV10, with Bader's analysis of the density", "program": "our DFT code", "known_error": "In our tests on over 100 crystals, our DFT code's and VASP's mean charges of an element differed by 0.01 e in the median, and by about 0.3 e at most, in perchlorates, where our DFT code's match a calculation with all the electrons."}, "notes": ["Sites are numbered by element in the order of the structure's list, and are given only where an element's atoms differ by 0.05 e or more.", "A Bader charge is not an oxidation state: in a salt it's usually smaller, and in an alloy it also counts how the atoms share the space.", "Our own script averages the atoms' charges, and gives any maximum of the density on a bond between two like atoms of a non-metal or metalloid to those atoms.", "The values leave out spin–orbit coupling.", "The remaining notes are on the crystal's structure and ground state.", "r²SCAN+rVV10 puts Cu's and Ag's filled d levels too high, so such a compound's gap is typically 0.6 to 1.1 eV too narrow, and can close.", "With spin–orbit coupling a gap in r²SCAN+rVV10 is usually too narrow, so it needn't be nearer the real one than the gap without."], "structure": {"cell": {"a": 7.49, "b": 19.193, "c": 5.927}, "sites": [["Tl", "4b", 0.25, 0.192, 0], ["Ag", "4a", 0, 0, 0.2154], ["Ag", "4b", 0.25, 0.3731, 0.157], ["Ta", "4b", 0.25, 0.3807, 0.6545], ["S", "4b", 0.25, 0.2796, 0.4536], ["S", "4b", 0.25, 0.478, 0.4229], ["S", "8c", -0.0043, 0.3793, 0.8758]], "relaxed_in": "r²SCAN+rVV10", "starting_structure": "a calculated one from the Open Quantum Materials Database"}, "values": {"mean_charges_e": {"Tl": 0.7, "Ag": 0.36, "Ta": 1.97, "S": -0.85}, "charges_of_unlike_sites_e": {"S1": -0.9, "S2": -0.81, "S3": -0.84}, "mean_basin_volumes_Å3": {"Tl": 35.0, "Ag": 21.8, "Ta": 13.6, "S": 30.1}}, "ground_state": {"method": "r²SCAN+rVV10", "program": "our DFT code", "energy_above_hull_meV_per_atom": 43, "magnetic_order": "none"}, "run_times": {"this_property": ["Our DFT code, r²SCAN+rVV10 single point with Bader charges (16 atoms, 120 k-points): 43 s on 16 vCPUs (Intel Xeon)."]}}